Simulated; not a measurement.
{"formula": "KB6", "space_group": "Pm-3m", "property": "relaxed structure and ground state", "method": {"name": "LAK", "program": "VASP 6.6.1", "in_general": "The crystal is relaxed with density functional theory in VASP, a plane-wave PAW code, using LAK, a meta-GGA functional, with spin. DFT starts from a learned potential's guess (PET-MAD or PET-OMat) where that lies near the starting structure, and from the starting structure too where the guess goes far. A few collinear magnetic orders are tried wherever a moment survives, and the relaxation keeps the starting symmetry unless such an order lowers it. All this is at 0 K, for perfectly ordered crystals, without zero-point energy, spin–orbit coupling, a Hubbard U or long-range dispersion forces. VASP gives the energies, forces and stresses, and our own optimiser moves the atoms and the cell, with the stress corrected for the finite cutoff."}, "structure": {"cell": {"a": 4.224}, "sites": [["K", "1a", 0, 0, 0], ["B", "6f", 0.1993, 0.5, 0.5]], "relaxed_in": "LAK", "starting_structure": "a calculated one from the Materials Project", "before_relaxation": {"space_group": "Pm-3m", "cell": {"a": 4.212}, "sites": [["K", "1a", 0, 0, 0], ["B", "6f", 0.1989, 0.5, 0.5]]}}, "values": {"volume_Å3_per_atom": 10.76, "density_g_per_cm3": 2.29, "formation_energy_eV_per_atom": -0.105, "band_gap_eV": 0.0, "magnetic_order": "none"}, "notes_on_the_results": {"notes": ["Relaxed KB₆: space group Pm-3m, 7 atoms in the primitive cell, 10.76 Å³ per atom, 2.29 g/cm³", "Neighbours: K has 24 B at 3.10 Å. B has 5 B (1 at 1.68 and 4 at 1.80 Å) and 4 K at 3.10 Å.", "Formation energy: −0.105 eV per atom, from bcc K (space group Im-3m) and α-rhombohedral B (space group R-3m).", "Magnetism: no moments survive from a start with parallel spins.", "Band gap (LAK): none, so it is a metal. The density of states at the Fermi level, averaged over about 0.1 eV, is 0.16 per eV per atom."]}, "run_times": {"this_calculation": ["VASP, LAK single point, 2 runs (7 atoms): 26 s (54 k-points, spin-polarised, light settings) and 38 s (686 k-points) on 4 vCPUs (AMD EPYC).", "The learned potential PET-OMat, finite-difference Hessian to precondition DFT's relaxation (7 atoms): 13 s on 4 vCPUs (Intel Xeon).", "VASP, LAK relaxation (7 atoms, 256 k-points, 3 steps): 70 s on 4 vCPUs (AMD EPYC).", "VASP, LAK single point with band energies (7 atoms, 686 k-points, bands at 68 k-points): 87 s on 4 vCPUs (AMD EPYC).", "Together these used 16 vCPU-minutes."]}}